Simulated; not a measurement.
{"formula": "AgCuSn2Se4", "space_group": "Fmm2", "property": "band gap", "method": {"name": "HSE06, without phonons or spin–orbit coupling, but for the values that name the coupling", "program": "dft", "known_error": "In our tests HSE06 closed several narrow gaps, of up to 0.3 eV, and an optical one of 0.75 eV. A zero can also be false where the real crystal has a lower symmetry."}, "notes": ["The calculation keeps the crystal's symmetry, so it could miss a gap that needs orbitals or charges to order, or atoms to pair."], "values": {"band_gap_eV": 0.0, "band_gap_with_spin_orbit_eV": 0.0}, "structure": {"cell": {"a": 8.249, "b": 10.029, "c": 9.761}, "sites": [["Ag", "4a", 0, 0, 0], ["Cu", "4a", 0, 0, 0.505], ["Sn", "8b", 0.25, 0.25, 0.2424], ["Se", "8c", 0, 0.231, 0.4175], ["Se", "8d", 0.2346, 0, 0.6508]], "relaxed_in": "r²SCAN+rVV10", "starting_structure": "a calculated one from the Alexandria database"}, "ground_state": {"method": "r²SCAN+rVV10", "program": "dft", "energy_above_hull_meV_per_atom": 103, "band_gap_eV": 0.0, "band_gap_with_spin_orbit_eV": 0.0, "magnetic_order": "none"}, "notes_on_the_results": {"notes": ["When HSE06 is made self-consistent with spin–orbit coupling, there is still no gap."]}, "run_times": {"this_property": ["HSE06 single point with band energies (8 atoms, 105 k-points, bands at 8 k-points): 23 s on 16 vCPUs (AMD EPYC).", "HSE06 single point (8 atoms, 105 k-points): 17 s on 16 vCPUs (AMD EPYC).", "r²SCAN+SOC single point with band energies (8 atoms, 128 k-points, with a search for the band edges over many further k-points): 27 s on 16 vCPUs (AMD EPYC).", "HSE06+SOC single point with band energies (8 atoms, 105 k-points, bands at 4 k-points): 3.0 min on 32 vCPUs (AMD EPYC).", "r²SCAN single point, 2 runs (8 atoms): 6 s (4×4×4 k-mesh) and 26 s (432 k-points) on 4 vCPUs (AMD EPYC).", "r²SCAN single point with band energies, 2 runs (8 atoms, 6×6×6 k-mesh): 24 s (bands at 183 k-points) and 24 s (bands at 621 k-points) on 16 vCPUs (AMD EPYC).", "r²SCAN single point with band energies, 2 runs (8 atoms, 6×6×6 k-mesh): 21 s (bands at 22 k-points) and 23 s (bands at 30 k-points) on 4 vCPUs (AMD EPYC).", "Together these used 2.2 vCPU-hours."]}}